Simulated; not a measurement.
{"formula": "Cu4NiSe4", "space_group": "I-42m", "property": "relaxed structure and formation energy", "method": {"name": "r²SCAN", "program": "dft", "known_error": "On magnetic metals in our tests, it missed measured formation enthalpies by 0.08 eV per atom and volumes by 2% on average. Its competing phases and elements may have used any of our builds. Put on one zero, their energies agreed within 0.13 meV per atom in nine of ten, but about one magnetic run in fifty ended in another state."}, "notes": ["A learned potential took the relaxation's first steps, and DFT finished it. No distortion of lower symmetry was looked for, except any that an order of spins or orbitals brings, so the crystal may be unstable against one.", "The hull is built from a list of measured and predicted phases of these elements, in the same method. Most of those were relaxed by a learned potential and then loosely by DFT, which in a few left the potential's cell as it was.", "In our tests the cohesive energies of 22 transition metals missed by 0.4 eV per atom on average, and a compound carries its elements' errors in proportion.", "The states at the Fermi level are averaged over about 0.1 eV.", "A label such as Cu1 counts that element's sites, in the structure's order.", "The formation energy is relative to fcc Cu, ferromagnetic fcc Ni and trigonal Se.", "Our list of phases has no other structure of this formula, so none was compared.", "r²SCAN can give a metal moments that are too large, or that the real one lacks, and can choose the wrong order."], "caution": "Some of these results are doubtful; see the notes after them.", "structure": {"cell": {"a": 5.506, "c": 11.111}, "sites": [["Cu", "4c", 0, 0.5, 0], ["Cu", "4e", 0, 0, 0.2424], ["Ni", "2a", 0, 0, 0], ["Se", "8i", 0.2464, 0.2464, 0.3755]], "relaxed_in": "r²SCAN", "before_relaxation": {"source": "a calculated one from the Alexandria database", "space_group": "I-42m", "cell": {"a": 5.54, "c": 11.225}, "sites": [["Cu", "4c", 0, 0.5, 0], ["Cu", "4e", 0, 0, 0.2393], ["Ni", "2a", 0, 0, 0], ["Se", "8i", 0.2445, 0.2445, 0.3756]]}}, "values": {"formation_energy_eV_per_atom": -0.189, "energy_above_hull_meV_per_atom": 48, "cohesive_energy_eV_per_atom": 3.56, "band_gap_eV": 0.0, "states_at_fermi_level_per_eV_per_atom": 0.59, "unenhanced_sommerfeld_coefficient_mJ_per_K2_per_mol_of_atoms": 1.39, "density_g_per_cm3": 6.2, "volume_Å3_per_atom": 18.71, "magnetic_order": "antiferromagnetic", "kind_of_order_is_decided_in_this_method": true, "net_moment_μB_per_formula_unit": 0.0, "dimensions_of_bonding": 3, "is_polar": false, "nearest_neighbours_Å": {"Cu–Se": 2.37, "Ni–Se": 2.41}, "neighbours": {"Cu1": "4 Se at 2.39 Å and 2 Ni at 2.75 Å [CuSe₄ tetrahedron]", "Cu2": "4 Se (2 at 2.37 and 2 at 2.42 Å) and 1 Ni at 2.69 Å [CuSe₄ tetrahedron, angles 105 to 113°]", "Ni": "4 Se at 2.41 Å and 6 Cu (2 at 2.69 and 4 at 2.75 Å) [NiSe₄ tetrahedron]", "Se": "4 Cu (1 at 2.37, 2 at 2.39 and 1 at 2.42 Å) and 1 Ni at 2.41 Å"}, "shortest_distances_of_other_pairs_Å": {"Cu–Cu": 3.85}, "lowest_mixture_of_other_formulas": [{"formula": "Cu3Se2", "space_group": "P-42_1m", "share_of_atoms": 0.556, "formation_energy_eV_per_atom": -0.191, "structure_is_from": "the Materials Project"}, {"formula": "CuNi2Se4", "space_group": "Fd-3m", "share_of_atoms": 0.389, "formation_energy_eV_per_atom": -0.337, "structure_is_from": "Alexandria"}, {"formula": "Cu", "share_of_atoms": 0.056}], "energy_above_that_mixture_meV_per_atom": 48}, "notes_on_the_results": {"notes": ["Through its 4 Se, Cu1 shares edges with 2 Ni, and corners with 12 Cu (Cu–Se–Cu 108 to 111°). Through its 4 Se, Cu2 shares an edge with 1 Ni, and corners with 12 Cu (Cu–Se–Cu 108 to 111°) and 2 Ni. Through its 4 Se, Ni shares edges with 6 Cu, and corners with 4 Cu.", "The relaxed crystal is itself among the listed phases, one from Alexandria.", "In its magnetic order, a distortion shifts atoms by up to 0.01 Å, which is averaged out in the structure that is given."]}, "run_times": {"relaxation_and_ground_state": ["The learned potential PET-OMat, first guess at the structure, which DFT may not use (9 atoms): 9 s on 4 vCPUs (Intel Xeon).", "r²SCAN single point, 13 runs: from 13 s (9 atoms, 256 k-points, spin-polarised, light settings) to 3.5 min (18 atoms, 300 k-points, spin-polarised) on 4 vCPUs, summing to 13 min.", "r²SCAN relaxation, 2 runs (9 atoms, 245 k-points, spin-polarised): 37 s (6 steps) and 39 s (5 steps) on 4 vCPUs (Intel Xeon 6975P-C).", "r²SCAN relaxation (18 atoms, 120 k-points, spin-polarised, 4 steps): 6 s on one H100 GPU.", "r²SCAN single point with band energies (18 atoms, 300 k-points, bands at 183 k-points, spin-polarised): 2.8 min on 16 vCPUs (Intel Xeon).", "Together these used 1.7 vCPU-hours and 6 s of an H100."]}}